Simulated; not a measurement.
{"formula": "MgCu5Zn2", "space_group": "P4/mmm", "property": "relaxed structure and formation energy", "method": {"name": "r²SCAN", "program": "dft", "known_error": "On alloys and other crystals with few anions or none in our tests, it missed measured formation enthalpies by 0.05 eV per atom and volumes by 1.5% on average. Its competing phases and elements may have used any of our builds. Put on one zero, their energies agreed within 0.13 meV per atom in nine of ten, but about one magnetic run in fifty ended in another state."}, "notes": ["DFT took every step of the relaxation. No distortion of lower symmetry was looked for, except any that an order of spins or orbitals brings, so the crystal may be unstable against one.", "The hull is built from a list of measured and predicted phases of these elements, in the same method. Most of those were relaxed by a learned potential and then loosely by DFT, which in a few left the potential's cell as it was.", "In our tests the cohesive energies of 22 transition metals missed by 0.4 eV per atom on average, and a compound carries its elements' errors in proportion.", "The states at the Fermi level are averaged over about 0.1 eV.", "A label such as Cu1 counts that element's sites, in the structure's order.", "The formation energy is relative to hcp Mg, fcc Cu and hcp Zn.", "Our list of phases has no other structure of this formula, so none was compared."], "caution": "Some of these results are doubtful; see the notes after them.", "structure": {"cell": {"a": 4.06, "c": 6.181}, "sites": [["Mg", "1a", 0, 0, 0], ["Cu", "1d", 0.5, 0.5, 0.5], ["Cu", "4i", 0, 0.5, 0.2658], ["Zn", "1b", 0, 0, 0.5], ["Zn", "1c", 0.5, 0.5, 0]], "relaxed_in": "r²SCAN", "before_relaxation": {"source": "a calculated one from the Open Quantum Materials Database", "space_group": "P4/mmm", "cell": {"a": 4.18, "c": 5.947}, "sites": [["Mg", "1a", 0, 0, 0], ["Cu", "1d", 0.5, 0.5, 0.5], ["Cu", "4i", 0, 0.5, 0.2614], ["Zn", "1b", 0, 0, 0.5], ["Zn", "1c", 0.5, 0.5, 0]]}}, "values": {"formation_energy_eV_per_atom": -0.064, "energy_above_hull_meV_per_atom": 55, "cohesive_energy_eV_per_atom": 3.08, "band_gap_eV": 0.0, "states_at_fermi_level_per_eV_per_atom": 0.27, "unenhanced_sommerfeld_coefficient_mJ_per_K2_per_mol_of_atoms": 0.65, "density_g_per_cm3": 7.71, "volume_Å3_per_atom": 12.74, "magnetic_order": "none", "dimensions_of_bonding": 3, "is_polar": false, "nearest_neighbours_Å": {"Cu–Cu": 2.49, "Cu–Zn": 2.49, "Mg–Cu": 2.61}, "neighbours": {"Mg": "8 Cu at 2.61 Å and 4 Zn at 2.87 Å", "Cu1": "8 Cu at 2.49 Å and 4 Zn at 2.87 Å", "Cu2": "7 Cu (2 at 2.49, 4 at 2.87 and 1 at 2.89 Å), 4 Zn (2 at 2.49 and 2 at 2.61 Å) and 2 Mg at 2.61 Å", "Zn1": "12 Cu (8 at 2.49 and 4 at 2.87 Å)", "Zn2": "8 Cu at 2.61 Å and 4 Mg at 2.87 Å"}, "lowest_mixture_of_other_formulas": [{"formula": "Cu3Zn", "space_group": "Pm-3m", "share_of_atoms": 0.625, "formation_energy_eV_per_atom": -0.076, "structure_is_by_analogy": true}, {"formula": "Mg2Cu3Zn", "space_group": "P6_3/mmc", "share_of_atoms": 0.188, "formation_energy_eV_per_atom": -0.173, "structure_is_from": "Alexandria"}, {"formula": "MgCuZn", "space_group": "Imma", "share_of_atoms": 0.188, "formation_energy_eV_per_atom": -0.208, "structure_is_from": "the Materials Project"}], "energy_above_that_mixture_meV_per_atom": 55}, "notes_on_the_results": {"notes": ["Started from a learned potential's guess instead, DFT relaxes the crystal into another form, which isn't clearly lower.", "No lower state came from starting with parallel spins."]}, "run_times": {"relaxation_and_ground_state": ["The learned potential PET-MAD, first guess at the structure, which DFT may not use (8 atoms): 21 s on 4 vCPUs (AMD EPYC).", "r²SCAN single point, 10 runs (8 atoms): from 6 s (300 k-points, light settings) to 15 s (864 k-points) on 4 vCPUs (AMD EPYC), summing to 90 s.", "r²SCAN relaxation, 3 runs (8 atoms): from 10 s (150 k-points, 4 steps) to 23 s (384 k-points, 8 steps) on 4 vCPUs (AMD EPYC), summing to 54 s.", "r²SCAN relaxation (8 atoms, 864 k-points, 6 steps): 11 s on 16 vCPUs (AMD EPYC).", "r²SCAN single point with band energies (8 atoms, 490 k-points, bands at 209 k-points): 14 s on 4 vCPUs (AMD EPYC).", "Together these used 15 vCPU-minutes."]}}